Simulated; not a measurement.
{"material": "amorphous B₀.₆Al₀.₄O₁.₅ on monolayer WSe₂", "family": "amorphous insulators on monolayer channels", "design": {"channel": "WSe2", "host": "B", "guest": "Al", "share": 0.4, "nitrogen": 0}, "what": "one cell of amorphous B₀.₆Al₀.₄O₁.₅", "formula": "Al20B30O75", "method": "Quenched from the melt with the learned potential PET-MAD, which also gave the vibrations, and relaxed with its cell in r²SCAN (our DFT code). The gap with vibrations is from one snapshot, so its difference from the gap at rest is noisy. A gap is at Γ. It passes over one filled level for every 20 anions, and up to as many empty ones that are spread over fewer than ten atoms. The optical permittivity is from r²SCAN in VASP.", "check_against_measurements": {"summary": "This method failed its check, against 20 barriers for holes by photoemission on MoS₂ and WS₂ of one or more layers. A change of insulator was 1.31 eV off (root mean square), where 0.5 was allowed and predicting no change gives 1.28. The values were 1.0 eV off, and the worst, one each of TiO₂ and ZnO, 2.5 eV. Three changes of channel on silica were 0.95 eV off, against 0.57. Six conduction edges by internal photoemission were from 0.4 eV too low to 1.4 eV too high. These figures are from before hydrogen was tethered to the anions in the melt. The channel's gap, which the barrier for electrons subtracts, is unchecked, as are the density, the permittivity and the bonds.", "properties": {}}, "caveats": ["By our own rule, a cell is partly crystallised if its cations' strongest Bragg peak is over half a perfect crystal's. Glassy ones have 0.15 to 0.4 of it, and some lie between.", "The hybrid's gaps of these glasses can miss those of real films by about 2 eV either way. Silica's is 9.9 eV against a measured 8.9 (Afanas'ev and Stesmans, 2000)."], "quench_ps": 14.7, "partly_crystallised": false, "density_g_cm3": 2.116, "optical_permittivity_zz": 2.238, "gap_ev": {"r2scan": 5.26, "hse06": 6.422, "dielectric_dependent_pbe0": 9.221, "dielectric_dependent_pbe0_with_vibrations": 8.863}, "cations": {"Al": {"anions_around": 4.3, "median_bond_angstrom": 1.792}, "B": {"anions_around": 3.033, "median_bond_angstrom": 1.364}}, "largest_force_left_ev_angstrom": 0.039, "structure_from_learned_potential": {"lattice_angstrom": [[11.703, 0.0, 0.0], [0.0, 11.703, 0.0], [0.0, 0.0, 11.703]], "sites_fractional": [["Al", 0.0536, 0.0686, 0.2625], ["O", 0.7062, 0.5994, 0.3231], ["O", 0.9777, 0.5386, 0.5939], ["O", 0.5673, 0.9533, 0.0056], ["B", 0.5584, 0.8382, 0.6302], ["O", 0.9256, 0.1647, 0.2332], ["O", 0.2618, 0.7311, 0.735], ["Al", 0.5793, 0.5873, 0.0495], ["O", 0.9983, 0.3235, 0.7342], ["B", 0.3434, 0.3159, 0.5118], ["B", 0.9962, 0.7105, 0.3544], ["O", 0.1142, 0.0188, 0.6489], ["O", 0.3655, 0.4294, 0.1968], ["Al", 0.4502, 0.8051, 0.4045], ["O", 0.3094, 0.9694, 0.6559], ["B", 0.8413, 0.1593, 0.3196], ["O", 0.2062, 0.62, 0.574], ["O", 0.6901, 0.0918, 0.862], ["O", 0.5879, 0.509, 0.1852], ["O", 0.1029, 0.9518, 0.838], ["O", 0.5583, 0.264, 0.2421], ["B", 0.2949, 0.3866, 0.1195], ["O", 0.2368, 0.4561, 0.0414], ["B", 0.2884, 0.3001, 0.8277], ["O", 0.525, 0.8589, 0.5254], ["Al", 0.8465, 0.0807, 0.8227], ["O", 0.9178, 0.4, 0.4545], ["O", 0.5964, 0.7304, 0.1047], ["B", 0.3281, 0.8547, 0.0828], ["O", 0.1483, 0.9549, 0.318], ["Al", 0.7168, 0.5745, 0.6376], ["B", 0.7988, 0.6302, 0.3872], ["O", 0.5067, 0.123, 0.675], ["Al", 0.9484, 0.2983, 0.1566], ["Al", 0.7596, 0.8261, 0.7679], ["O", 0.4523, 0.5689, 0.9848], ["B", 0.4973, 0.6416, 0.6488], ["B", 0.9056, 0.4572, 0.5551], ["O", 0.2713, 0.0708, 0.428], ["O", 0.9959, 0.9535, 0.1777], ["B", 0.9812, 0.159, 0.4786], ["B", 0.8755, 0.3916, 0.9595], ["B", 0.2031, 0.9456, 0.621], ["O", 0.8682, 0.0799, 0.9769], ["O", 0.8014, 0.4405, 0.6151], ["Al", 0.7472, 0.3406, 0.7196], ["O", 0.3628, 0.9234, 0.9916], ["Al", 0.1104, 0.4042, 0.9711], ["O", 0.695, 0.5412, 0.9711], ["B", 0.2823, 0.652, 0.6518], ["O", 0.0714, 0.7314, 0.2734], ["O", 0.8448, 0.9448, 0.7646], ["O", 0.4127, 0.6648, 0.4259], ["O", 0.4399, 0.2686, 0.5548], ["B", 0.078, 0.7951, 0.5606], ["O", 0.8945, 0.6577, 0.3276], ["B", 0.5134, 0.7795, 0.183], ["O", 0.6976, 0.7809, 0.891], ["Al", 0.1793, 0.4815, 0.5291], ["O", 0.633, 0.909, 0.6931], ["O", 0.7946, 0.6345, 0.5028], ["O", 0.5461, 0.8045, 0.2875], ["Al", 0.6653, 0.834, 0.0192], ["O", 0.1337, 0.7552, 0.892], ["Al", 0.1124, 0.8539, 0.2061], ["O", 0.5708, 0.5756, 0.5819], ["B", 0.6176, 0.5353, 0.2977], ["Al", 0.4982, 0.3936, 0.2417], ["O", 0.3373, 0.4328, 0.4922], ["O", 0.0084, 0.7436, 0.4699], ["O", 0.6667, 0.5016, 0.7664], ["O", 0.9743, 0.4496, 0.9428], ["O", 0.1669, 0.3352, 0.8442], ["O", 0.6652, 0.1542, 0.113], ["O", 0.2241, 0.579, 0.861], ["O", 0.0808, 0.2901, 0.0743], ["O", 0.1546, 0.1333, 0.1787], ["O", 0.3366, 0.8918, 0.3638], ["O", 0.7658, 0.926, 0.0789], ["O", 0.5444, 0.4723, 0.3702], ["O", 0.8816, 0.1263, 0.4255], ["B", 0.0691, 0.0257, 0.7556], ["B", 0.7123, 0.49, 0.8726], ["O", 0.3902, 0.5962, 0.6488], ["B", 0.4638, 0.9594, 0.9515], ["B", 0.0044, 0.4194, 0.3722], ["B", 0.2051, 0.6902, 0.8303], ["O", 0.0823, 0.1496, 0.4081], ["O", 0.9776, 0.3916, 0.2637], ["O", 0.2802, 0.2705, 0.109], ["B", 0.1091, 0.3538, 0.7345], ["B", 0.5251, 0.2337, 0.6297], ["O", 0.1071, 0.46, 0.403], ["O", 0.2993, 0.1951, 0.783], ["O", 0.9837, 0.8541, 0.9711], ["O", 0.174, 0.8587, 0.5455], ["O", 0.8325, 0.2106, 0.7247], ["O", 0.9965, 0.1178, 0.7771], ["O", 0.217, 0.8524, 0.1059], ["O", 0.4628, 0.0093, 0.8425], ["O", 0.1727, 0.3964, 0.6524], ["Al", 0.595, 0.0353, 0.7658], ["Al", 0.3692, 0.0754, 0.7371], ["O", 0.7971, 0.6969, 0.6931], ["O", 0.7315, 0.1852, 0.3047], ["B", 0.9556, 0.2147, 0.6984], ["O", 0.8493, 0.3317, 0.053], ["Al", 0.7129, 0.0608, 0.0132], ["O", 0.2431, 0.2603, 0.4816], ["Al", 0.9125, 0.9536, 0.0506], ["Al", 0.9209, 0.6797, 0.5985], ["B", 0.2017, 0.1598, 0.4426], ["Al", 0.452, 0.5378, 0.4793], ["O", 0.3667, 0.3748, 0.8605], ["O", 0.0214, 0.7757, 0.658], ["O", 0.7912, 0.3951, 0.8678], ["O", 0.5307, 0.7411, 0.6943], ["O", 0.617, 0.2922, 0.6602], ["Al", 0.3367, 0.5081, 0.9265], ["O", 0.4057, 0.7901, 0.1405], ["B", 0.1729, 0.2267, 0.1203], ["O", 0.9918, 0.1942, 0.5836], ["B", 0.6513, 0.2005, 0.2155], ["B", 0.0719, 0.8538, 0.898], ["B", 0.2541, 0.9666, 0.3714]]}, "structure_after_r2scan": {"lattice_angstrom": [[11.678, 0.079, -0.274], [0.079, 11.791, -0.095], [-0.274, -0.095, 11.772]], "sites_fractional": [["Al", 0.0576, 0.0732, 0.2673], ["O", 0.7105, 0.6071, 0.3053], ["O", 0.9711, 0.5344, 0.5941], ["O", 0.5713, 0.9445, 0.0058], ["B", 0.5635, 0.8402, 0.6226], ["O", 0.9262, 0.1662, 0.2351], ["O", 0.2672, 0.7317, 0.729], ["Al", 0.5797, 0.5826, 0.042], ["O", 0.9874, 0.3191, 0.7271], ["B", 0.3505, 0.3203, 0.5082], ["B", 0.9969, 0.7172, 0.3529], ["O", 0.1129, 0.999, 0.6806], ["O", 0.3678, 0.4332, 0.1872], ["Al", 0.4604, 0.8078, 0.3943], ["O", 0.3099, 0.9723, 0.6539], ["B", 0.8447, 0.165, 0.3196], ["O", 0.1972, 0.6163, 0.5743], ["O", 0.6951, 0.0845, 0.868], ["O", 0.5903, 0.505, 0.1737], ["O", 0.0974, 0.9664, 0.8786], ["O", 0.5583, 0.2647, 0.2273], ["B", 0.2933, 0.3873, 0.1131], ["O", 0.2305, 0.4529, 0.0323], ["B", 0.2805, 0.2932, 0.83], ["O", 0.543, 0.8594, 0.5144], ["Al", 0.8497, 0.0752, 0.8299], ["O", 0.9027, 0.3932, 0.4574], ["O", 0.5987, 0.726, 0.0968], ["B", 0.3297, 0.8609, 0.0837], ["O", 0.156, 0.962, 0.3245], ["Al", 0.7132, 0.579, 0.6374], ["B", 0.8015, 0.6347, 0.3762], ["O", 0.509, 0.1243, 0.6915], ["Al", 0.9391, 0.2959, 0.1545], ["Al", 0.7643, 0.8258, 0.7681], ["O", 0.451, 0.5621, 0.9767], ["B", 0.4947, 0.6476, 0.6362], ["B", 0.8916, 0.4528, 0.5552], ["O", 0.2794, 0.0812, 0.4337], ["O", 0.0026, 0.9573, 0.1816], ["B", 0.9863, 0.1547, 0.4833], ["B", 0.8667, 0.3867, 0.9515], ["B", 0.2011, 0.9406, 0.6329], ["O", 0.8756, 0.071, 0.9837], ["O", 0.7938, 0.4409, 0.6183], ["Al", 0.7504, 0.3282, 0.7141], ["O", 0.3633, 0.9342, 0.9993], ["Al", 0.1015, 0.3919, 0.9716], ["O", 0.6982, 0.5366, 0.9719], ["B", 0.282, 0.6504, 0.6461], ["O", 0.0743, 0.7414, 0.2796], ["O", 0.8531, 0.9397, 0.7726], ["O", 0.4211, 0.6696, 0.412], ["O", 0.4191, 0.2584, 0.5827], ["B", 0.0757, 0.7939, 0.5643], ["O", 0.8955, 0.666, 0.3202], ["B", 0.5168, 0.7773, 0.1725], ["O", 0.7053, 0.7785, 0.8871], ["Al", 0.1187, 0.4966, 0.5516], ["O", 0.6358, 0.9084, 0.695], ["O", 0.7982, 0.63, 0.4915], ["O", 0.5502, 0.8077, 0.2766], ["Al", 0.6711, 0.8262, 0.0158], ["O", 0.1579, 0.7699, 0.8911], ["Al", 0.1208, 0.8592, 0.2137], ["O", 0.5716, 0.5832, 0.5727], ["B", 0.6244, 0.5378, 0.2838], ["Al", 0.5021, 0.3956, 0.2352], ["O", 0.3768, 0.4209, 0.4681], ["O", 0.0055, 0.7435, 0.4709], ["O", 0.6631, 0.532, 0.7673], ["O", 0.9662, 0.4415, 0.9375], ["O", 0.1574, 0.3286, 0.8437], ["O", 0.6709, 0.1447, 0.1146], ["O", 0.2256, 0.5843, 0.8507], ["O", 0.0745, 0.2902, 0.0811], ["O", 0.1584, 0.1449, 0.1964], ["O", 0.3465, 0.9012, 0.3677], ["O", 0.7748, 0.9165, 0.0772], ["O", 0.5587, 0.4786, 0.3582], ["O", 0.8845, 0.13, 0.4255], ["B", 0.072, 0.0243, 0.7825], ["B", 0.708, 0.4977, 0.8668], ["O", 0.3899, 0.599, 0.6343], ["B", 0.4643, 0.9579, 0.9552], ["B", 0.9855, 0.4168, 0.3738], ["B", 0.2145, 0.6962, 0.8249], ["O", 0.0847, 0.1526, 0.4149], ["O", 0.9546, 0.3901, 0.2655], ["O", 0.2763, 0.2718, 0.1083], ["B", 0.0983, 0.3505, 0.7345], ["B", 0.5183, 0.2338, 0.6442], ["O", 0.0851, 0.4629, 0.4104], ["O", 0.2908, 0.1868, 0.7911], ["O", 0.9967, 0.8372, 0.9846], ["O", 0.1675, 0.8604, 0.5502], ["O", 0.8308, 0.1979, 0.7215], ["O", 0.9988, 0.1196, 0.7903], ["O", 0.2213, 0.8639, 0.114], ["O", 0.4619, 0.0036, 0.8458], ["O", 0.1578, 0.398, 0.6558], ["Al", 0.5941, 0.0279, 0.7749], ["Al", 0.3696, 0.0762, 0.7397], ["O", 0.7962, 0.7028, 0.6818], ["O", 0.7352, 0.1967, 0.3029], ["B", 0.9551, 0.203, 0.7016], ["O", 0.8428, 0.3262, 0.0424], ["Al", 0.7211, 0.0523, 0.0174], ["O", 0.2435, 0.2738, 0.4738], ["Al", 0.9211, 0.9433, 0.0523], ["Al", 0.916, 0.6831, 0.5914], ["B", 0.2069, 0.1697, 0.4443], ["Al", 0.4603, 0.5408, 0.4609], ["O", 0.3578, 0.3701, 0.8591], ["O", 0.0226, 0.7689, 0.659], ["O", 0.7799, 0.3942, 0.8566], ["O", 0.5234, 0.7486, 0.682], ["O", 0.6114, 0.296, 0.6663], ["Al", 0.33, 0.5049, 0.9214], ["O", 0.4076, 0.7843, 0.1276], ["B", 0.1711, 0.2305, 0.1297], ["O", 0.9981, 0.1737, 0.5929], ["B", 0.6535, 0.2013, 0.2109], ["B", 0.0837, 0.8553, 0.9162], ["B", 0.2642, 0.9767, 0.3774]]}, "run_times": ["r²SCAN and HSE06 on the channel in our DFT code, 2 runs (3 to 12 atoms): 24 to 45 s each on 16 vCPUs (AMD EPYC, Intel Xeon).", "melt, quench and vibrations of the glass with PET-MAD, 6 runs (125 atoms): 2,730 to 4,845 s each on 4 vCPUs (AMD EPYC).", "r²SCAN relaxation of the glass in our DFT code, 6 runs (125 atoms): 120 to 436 s each on 16 vCPUs (AMD EPYC, Intel Xeon).", "levels of the glass in our DFT code, once with HSE06 and twice with dielectric-dependent PBE0, 6 runs (125 atoms): 251 to 324 s each on 16 vCPUs (AMD EPYC, Intel Xeon).", "melt and quench of the film with PET-MAD, 16 runs (162 atoms): 988 to 3,281 s each on 4 vCPUs (AMD EPYC, Intel Xeon).", "relaxation of the sheet on the film with PET-MAD and D3, 16 runs (198 atoms): 589 to 755 s each on 4 vCPUs (AMD EPYC).", "r²SCAN+rVV10 relaxation of the stack in our DFT code, 16 runs (198 atoms): 75 to 157 s each on 16 vCPUs (AMD EPYC, Intel Xeon)."]}